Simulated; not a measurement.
{"formula": "Li2MnBr6", "space_group": "P-31m", "property": "band gap", "method": {"name": "HSE06, without phonons or spin–orbit coupling", "program": "dft", "known_error": "In our tests on 44 magnetic insulators of 3d metals, HSE06 missed the measured gap, mostly an edge of absorption, by 0.7 eV on average, and was usually too wide."}, "notes": ["The least direct gap is taken within one spin.", "HSE06's band edges were sought on its k-mesh, at points where the ground state's bands lie at or near their edges, and where its own levels pointed to a narrower gap. So a place that symmetry doesn't fix is usually taken from those bands, and is only rough.", "Coordinates of k are in the reciprocal axes of the conventional cell.", "The remaining notes are on the crystal's structure and ground state.", "Another structure of this formula, one from our own calculations in space group R-3, lies 7 meV per atom below the crystal.", "r²SCAN+U+rVV10 can choose the wrong magnetic order, or give one to a crystal that really has none."], "structure": {"cell": {"a": 6.477, "c": 6.21}, "sites": [["Li", "2c", "1/3", "2/3", 0], ["Mn", "1a", 0, 0, 0], ["Br", "6k", 0.3111, 0, 0.2337]], "relaxed_in": "r²SCAN+U+rVV10 (U = 1.7 eV on Mn)", "starting_structure": "a guess, made by putting other elements into another crystal's structure, and relaxing or resizing it with learned potentials"}, "values": {"band_gap_eV": 1.21, "gap_type": "indirect", "valence_top_at": "Γ", "conduction_bottom_at": "L", "least_direct_gap_eV": 1.36, "least_direct_gap_at": "near k = (0.09, 0.09, 0)", "sizes_of_the_largest_moments_within_atomic_spheres_μB": {"Mn": 3.57}}, "ground_state": {"method": "r²SCAN+U+rVV10", "program": "dft", "energy_above_hull_meV_per_atom": 66, "band_gap_eV": 0.61, "magnetic_order": "ferromagnetic"}, "notes_on_the_results": {"notes": ["Both edges belong to the majority spin."]}, "run_times": {"this_property": ["HSE06 single point with band energies (9 atoms, 4×4×4 k-mesh, bands at 5 k-points, spin-polarised): 27 s on 16 vCPUs (AMD EPYC)."]}}